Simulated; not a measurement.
{"formula": "VSb2", "space_group": "I4/mcm", "property": "plasma frequency and Fermi velocity", "method": {"name": "r²SCAN", "program": "The DFT code and BoltzTraP2 26.3.1", "known_error": "In our tests on 28 metals, its plasma frequencies missed the measured ones by 13% in the median and were mostly too high, most of all in the magnets Fe and FeSn, at 1.7 and 2.6 times the measured."}, "notes": ["BoltzTraP2 interpolated the bands from 3495 irreducible k-points. The sums over the Fermi surface are at 300 K, without spin–orbit coupling. The plasma frequency is Drude's, unscreened. All electrons are taken to have one mean free path λ, which isn't calculated. Correlations that make electrons heavier are left out.", "These are the figures of the magnetic order that is given, and can change much with that order.", "The remaining notes are on the crystal's structure and ground state.", "A real form can lie above another if it is made at high pressure or temperature. DFT can also misrank two forms, as r²SCAN puts rutile above anatase, and hcp Co above bcc.", "r²SCAN can give a metal moments that are too large, or that the real one lacks, and can choose the wrong order.", "r²SCAN's large moments on V made several metals' volumes over 5% too large in our tests."], "caution": "The crystal's structure or ground state is in some doubt; see the notes after the results.", "values": {"plasma_frequency_eV": 2.18, "rms_fermi_velocity_1e5_m_per_s": 3.02, "resistivity_times_mean_free_path_1e-16_ohm_m2": 35.2, "lowest_plasma_frequency_eV": 1.9, "highest_plasma_frequency_eV": 2.65, "resistivity_times_mean_free_path_along_best_axis_1e-16_ohm_m2": 28.6, "resistivity_times_mean_free_path_along_worst_axis_1e-16_ohm_m2": 39.8}, "structure": {"cell": {"a": 6.542, "c": 5.999}, "sites": [["V", "4a", 0, 0, 0.25], ["Sb", "8h", 0.1546, 0.6546, 0]], "relaxed_in": "r²SCAN", "starting_structure": "a measured one from the Crystallography Open Database"}, "ground_state": {"method": "r²SCAN", "program": "dft", "energy_above_hull_meV_per_atom": 105, "magnetic_order": "antiferromagnetic"}, "notes_on_the_results": {"notes": ["The plasma frequency is 1.90 eV in the ab plane and 2.65 along c, with a root mean square of 2.18.", "The resistivity times λ is 39.8 × 10⁻¹⁶ Ω m² in the ab plane and 28.6 along c, with a harmonic mean of 35.2.", "The remaining notes are on the crystal's structure and ground state.", "Its volume ends 6% larger and its cell's c ends 6% longer than in the measured structure from which it began, which is beyond the usual error.", "Another structure of this formula, one built by analogy with a form of CrSb₂, in space group Pnnm, lies 50 meV per atom below the crystal."]}, "run_times": {"this_property": ["r²SCAN single point with band energies, 16 runs (12 atoms, 360 k-points, spin-polarised): from 12 s (bands at 42 k-points) to 65 s (bands at 699 k-points) on 16 vCPUs (AMD EPYC), summing to 11 min.", "BoltzTraP2, band interpolation and Boltzmann transport, 5 runs (12 atoms, 14 bands): from 5 s (216 irreducible k-points) to 20 s (1,320 irreducible k-points) on 4 vCPUs (AMD EPYC), summing to 43 s.", "BoltzTraP2, band interpolation and Boltzmann transport (12 atoms, 14 bands, 3,495 irreducible k-points): 67 s on 32 vCPUs (Intel Xeon).", "Together these used 3.6 vCPU-hours."]}}